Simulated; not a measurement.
{"material": "amorphous Ta₀.₉Sr₀.₁O₂.₃₅ on 4H-SiC", "family": "amorphous insulators on GaN and silicon carbide", "design": {"channel": "4H-SiC", "host": "Ta", "guest": "Sr", "share": 0.1, "nitrogen": 0}, "what": "one cell of amorphous Ta₀.₉Sr₀.₁O₂.₃₅", "formula": "Sr3Ta26O68", "method": "Quenched from the melt with the learned potential PET-MAD, which also gave the vibrations, and relaxed with its cell in r²SCAN (our DFT code). The gap with vibrations is from one snapshot, so its difference from the gap at rest is noisy. A gap is at Γ. It passes over one filled level for every 20 anions, and up to as many empty ones that are spread over fewer than ten atoms. The optical permittivity is from r²SCAN in VASP.", "check_against_measurements": {"summary": "Barriers for holes were compared with 18 photoemission values from three groups, mostly of simple oxides on GaN. A change of insulator within one group's values was 0.63 eV off, against 1.03 eV for predicting no change, but among the metal oxides alone it was hardly better than predicting no change. Barriers for electrons failed the same check (1.6 eV off, no better than no change), and oxynitrides, the interface's own dipole and the other properties are unchecked.", "properties": {"barrier for holes": {"bar": "missed, with an error in a change of 0.63 eV, where 0.5 was allowed and predicting no change gives 1.03", "least_change_taken_as_resolved": "0.65 eV"}}, "failed": {"barrier for electrons": "an error in a change of 1.63 eV, against a bar of 0.50 and 1.60 for predicting no change"}}, "known_limit": "Against 12 measured cases on GaN and SiC, ten of this method's conduction edges were within about 0.8 eV, as often high as low. MgO's was about 3 eV too low, and that of an oxide of Al and Ti 1.5 eV too high. So a change in the barrier for electrons between insulators was no better than predicting none.", "caveats": ["By our own rule, a cell is partly crystallised if its cations' strongest Bragg peak is over half a perfect crystal's. Glassy ones have 0.15 to 0.4 of it, and some lie between.", "The hybrid's gaps of these glasses can miss those of real films by about 2 eV either way. Silica's is 9.9 eV against a measured 8.9 (Afanas'ev and Stesmans, 2000), and MgO's barriers on GaN are 2.3 eV for holes and 0.1 for electrons, against a measured 1.2 and 2.8 (Supardan and colleagues, 2019)."], "quench_ps": 14.1, "partly_crystallised": false, "density_g_cm3": 6.771, "optical_permittivity_zz": 3.742, "gap_ev": {"r2scan": 4.109, "hse06": 5.171, "dielectric_dependent_pbe0": 6.024, "dielectric_dependent_pbe0_with_vibrations": 5.822}, "cations": {"Sr": {"anions_around": 6.667, "median_bond_angstrom": 2.623}, "Ta": {"anions_around": 5.654, "median_bond_angstrom": 1.965}}, "largest_force_left_ev_angstrom": 0.041, "structure_from_learned_potential": {"lattice_angstrom": [[11.496, 0.0, 0.0], [0.0, 11.496, 0.0], [0.0, 0.0, 11.496]], "sites_fractional": [["O", 0.8329, 0.1333, 0.5991], ["Ta", 0.561, 0.7428, 0.926], ["O", 0.0695, 0.1641, 0.6272], ["O", 0.5811, 0.1053, 0.0163], ["Ta", 0.7867, 0.4563, 0.5568], ["O", 0.2623, 0.2794, 0.56], ["O", 0.899, 0.9099, 0.5926], ["Ta", 0.9345, 0.252, 0.6825], ["O", 0.4766, 0.2679, 0.4251], ["O", 0.2308, 0.8854, 0.2222], ["Ta", 0.2875, 0.8166, 0.0735], ["O", 0.4191, 0.5326, 0.5764], ["O", 0.7225, 0.3149, 0.0155], ["O", 0.2326, 0.4259, 0.0365], ["O", 0.3938, 0.4794, 0.8392], ["Ta", 0.8134, 0.6063, 0.2637], ["Ta", 0.5761, 0.8299, 0.669], ["Ta", 0.5891, 0.255, 0.0892], ["O", 0.2636, 0.1219, 0.2131], ["Ta", 0.06, 0.5455, 0.6856], ["O", 0.0323, 0.38, 0.7202], ["O", 0.0216, 0.3221, 0.2755], ["O", 0.7757, 0.5114, 0.1421], ["Sr", 0.9832, 0.7049, 0.9721], ["O", 0.6304, 0.7329, 0.5511], ["O", 0.9531, 0.7818, 0.388], ["O", 0.1858, 0.6567, 0.3562], ["O", 0.4262, 0.8796, 0.7295], ["O", 0.6302, 0.453, 0.8405], ["O", 0.211, 0.9153, 0.977], ["O", 0.0927, 0.1236, 0.3847], ["O", 0.7997, 0.2322, 0.3085], ["Ta", 0.7319, 0.4799, 0.9747], ["O", 0.0466, 0.7077, 0.614], ["O", 0.7417, 0.9876, 0.1744], ["O", 0.6569, 0.8229, 0.8172], ["O", 0.0924, 0.606, 0.8252], ["O", 0.1675, 0.7086, 0.113], ["O", 0.3197, 0.0205, 0.4482], ["O", 0.3159, 0.46, 0.3938], ["Ta", 0.2585, 0.0724, 0.0585], ["Ta", 0.7774, 0.004, 0.5136], ["Sr", 0.1598, 0.4696, 0.2321], ["O", 0.7328, 0.8756, 0.3997], ["O", 0.9845, 0.6292, 0.2246], ["O", 0.9309, 0.3195, 0.5074], ["O", 0.6062, 0.3461, 0.2284], ["O", 0.6545, 0.5219, 0.6198], ["Ta", 0.3338, 0.9208, 0.5958], ["Ta", 0.9513, 0.2253, 0.3737], ["O", 0.926, 0.1634, 0.8277], ["O", 0.6604, 0.6577, 0.3219], ["O", 0.1619, 0.9296, 0.6121], ["O", 0.1591, 0.0708, 0.815], ["O", 0.8866, 0.0361, 0.3785], ["O", 0.5365, 0.8841, 0.2704], ["O", 0.1888, 0.5348, 0.5816], ["Ta", 0.5755, 0.9845, 0.1417], ["Ta", 0.0353, 0.8442, 0.5406], ["O", 0.8653, 0.5277, 0.9163], ["O", 0.6535, 0.1013, 0.4504], ["O", 0.9683, 0.9073, 0.9008], ["Sr", 0.6274, 0.1961, 0.6583], ["O", 0.5172, 0.6691, 0.7664], ["O", 0.5961, 0.8611, 0.0322], ["O", 0.4741, 0.3443, 0.0209], ["O", 0.6839, 0.3357, 0.4853], ["Ta", 0.8446, 0.902, 0.2685], ["O", 0.4813, 0.8825, 0.518], ["O", 0.664, 0.9669, 0.6377], ["O", 0.6412, 0.6237, 0.9932], ["O", 0.3252, 0.188, 0.9782], ["O", 0.827, 0.5188, 0.4036], ["O", 0.7932, 0.3397, 0.6894], ["Ta", 0.2079, 0.0225, 0.3387], ["O", 0.3453, 0.0804, 0.666], ["Ta", 0.299, 0.618, 0.4795], ["O", 0.2931, 0.757, 0.5641], ["Ta", 0.5209, 0.503, 0.7264], ["O", 0.9963, 0.8885, 0.1928], ["O", 0.4828, 0.3468, 0.6588], ["O", 0.8994, 0.5454, 0.6354], ["O", 0.0912, 0.0978, 0.0461], ["Ta", 0.5683, 0.7716, 0.3941], ["Ta", 0.2191, 0.1797, 0.6917], ["Ta", 0.0251, 0.0522, 0.9003], ["Ta", 0.3289, 0.362, 0.9335], ["O", 0.393, 0.9647, 0.0913], ["Ta", 0.085, 0.7642, 0.2703], ["O", 0.2461, 0.296, 0.8019], ["O", 0.4026, 0.7349, 0.9898], ["O", 0.5635, 0.1371, 0.2262], ["O", 0.4304, 0.6854, 0.3885], ["Ta", 0.3879, 0.3669, 0.5129], ["O", 0.8035, 0.7607, 0.1934], ["Ta", 0.6384, 0.2432, 0.3577], ["O", 0.1309, 0.8818, 0.3985]]}, "structure_after_r2scan": {"lattice_angstrom": [[11.412, -0.288, -0.212], [-0.288, 11.511, -0.171], [-0.212, -0.171, 11.319]], "sites_fractional": [["O", 0.8331, 0.1507, 0.6028], ["Ta", 0.5521, 0.7259, 0.926], ["O", 0.0553, 0.1906, 0.5949], ["O", 0.5864, 0.0935, 0.0121], ["Ta", 0.7888, 0.465, 0.5631], ["O", 0.2675, 0.2495, 0.5388], ["O", 0.9095, 0.9274, 0.6001], ["Ta", 0.9444, 0.2816, 0.6932], ["O", 0.4773, 0.2809, 0.3984], ["O", 0.2319, 0.8801, 0.2144], ["Ta", 0.2789, 0.8053, 0.0624], ["O", 0.412, 0.5247, 0.5707], ["O", 0.7227, 0.308, 0.0057], ["O", 0.2281, 0.3961, 0.0242], ["O", 0.3887, 0.4615, 0.8324], ["Ta", 0.8039, 0.608, 0.2661], ["Ta", 0.5906, 0.8294, 0.6787], ["Ta", 0.5923, 0.2454, 0.0859], ["O", 0.2792, 0.1161, 0.2051], ["Ta", 0.0609, 0.5766, 0.7018], ["O", 0.0436, 0.4105, 0.741], ["O", 0.0353, 0.3179, 0.3109], ["O", 0.7658, 0.5072, 0.1425], ["Sr", 0.9541, 0.7318, 0.9775], ["O", 0.6351, 0.7334, 0.5544], ["O", 0.9528, 0.7887, 0.3919], ["O", 0.1798, 0.6533, 0.355], ["O", 0.4428, 0.8812, 0.7316], ["O", 0.6213, 0.4361, 0.833], ["O", 0.1997, 0.9023, 0.9668], ["O", 0.1087, 0.1171, 0.378], ["O", 0.8131, 0.2262, 0.3388], ["Ta", 0.7246, 0.4734, 0.9707], ["O", 0.0562, 0.7367, 0.6241], ["O", 0.7441, 0.9869, 0.1807], ["O", 0.6681, 0.8009, 0.8255], ["O", 0.0898, 0.6462, 0.8436], ["O", 0.1564, 0.6994, 0.1117], ["O", 0.344, 0.0225, 0.4412], ["O", 0.2924, 0.4573, 0.392], ["Ta", 0.2621, 0.0594, 0.0492], ["Ta", 0.7788, 0.0133, 0.5233], ["Sr", 0.1467, 0.4672, 0.2153], ["O", 0.7351, 0.8777, 0.4042], ["O", 0.9735, 0.6304, 0.2262], ["O", 0.9276, 0.3473, 0.5242], ["O", 0.6342, 0.3346, 0.227], ["O", 0.6528, 0.5225, 0.6236], ["Ta", 0.3544, 0.9258, 0.5898], ["Ta", 0.9688, 0.2226, 0.4116], ["O", 0.9276, 0.1883, 0.8333], ["O", 0.6503, 0.6541, 0.3186], ["O", 0.1756, 0.9705, 0.5951], ["O", 0.1281, 0.0582, 0.7916], ["O", 0.898, 0.0355, 0.3929], ["O", 0.5362, 0.8776, 0.2687], ["O", 0.1865, 0.5564, 0.5965], ["Ta", 0.5758, 0.9767, 0.1403], ["Ta", 0.039, 0.863, 0.5388], ["O", 0.856, 0.537, 0.9192], ["O", 0.6479, 0.0963, 0.4571], ["O", 0.9313, 0.9253, 0.9025], ["Sr", 0.6333, 0.2062, 0.6795], ["O", 0.5058, 0.661, 0.7631], ["O", 0.5946, 0.8507, 0.0311], ["O", 0.4749, 0.332, 0.0197], ["O", 0.6845, 0.3321, 0.4979], ["Ta", 0.8475, 0.9031, 0.2745], ["O", 0.4964, 0.8868, 0.5176], ["O", 0.6806, 0.969, 0.6554], ["O", 0.6238, 0.6069, 0.9957], ["O", 0.333, 0.1649, 0.9591], ["O", 0.82, 0.528, 0.41], ["O", 0.8022, 0.3567, 0.7045], ["Ta", 0.2225, 0.0217, 0.3336], ["O", 0.3608, 0.0812, 0.6731], ["Ta", 0.2917, 0.6166, 0.4807], ["O", 0.2904, 0.7699, 0.5585], ["Ta", 0.5134, 0.495, 0.7178], ["O", 0.9941, 0.8833, 0.191], ["O", 0.4787, 0.3393, 0.6427], ["O", 0.8998, 0.5676, 0.6485], ["O", 0.0982, 0.0968, 0.0387], ["Ta", 0.5694, 0.7706, 0.3947], ["Ta", 0.2113, 0.148, 0.6665], ["Ta", 0.0097, 0.0626, 0.8955], ["Ta", 0.3265, 0.3397, 0.9218], ["O", 0.3932, 0.9502, 0.082], ["Ta", 0.0859, 0.7632, 0.268], ["O", 0.2392, 0.2657, 0.7839], ["O", 0.3923, 0.721, 0.9843], ["O", 0.563, 0.1301, 0.2249], ["O", 0.4265, 0.6838, 0.3949], ["Ta", 0.3812, 0.3577, 0.4953], ["O", 0.796, 0.7603, 0.1955], ["Ta", 0.6475, 0.2367, 0.363], ["O", 0.1413, 0.8811, 0.3955]]}, "run_times": ["r²SCAN and HSE06 on the channel's crystal in our DFT code (8 atoms): 8 s on 16 vCPUs (Intel Xeon).", "melt, quench and vibrations of the glass with PET-MAD, 6 runs (97 atoms): 2,061 to 2,220 s each on 4 vCPUs (AMD EPYC).", "r²SCAN relaxation of the glass in our DFT code, 6 runs (97 atoms): 237 to 556 s each on 16 vCPUs (AMD EPYC, Intel Xeon).", "levels of the glass in our DFT code, once with HSE06 and twice with dielectric-dependent PBE0, 6 runs (97 atoms): 220 to 418 s each on 16 vCPUs (AMD EPYC, Intel Xeon).", "melt and quench of the insulator on the channel with PET-MAD, 10 runs (277 atoms): 1,238 to 3,341 s each on 16 vCPUs (AMD EPYC).", "r²SCAN relaxation of the stack in our DFT code, 10 runs (373 atoms): 263 to 533 s each on 16 vCPUs (AMD EPYC, Intel Xeon)."]}